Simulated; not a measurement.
{"material": "amorphous Mg₀.₆Hf₀.₄O₁.₄ on monolayer MoS₂", "family": "amorphous insulators on monolayer channels", "design": {"channel": "MoS2", "host": "Mg", "guest": "Hf", "share": 0.4, "nitrogen": 0}, "what": "one cell of amorphous Mg₀.₆Hf₀.₄O₁.₄", "formula": "Hf19Mg28O66", "method": "Quenched from the melt with the learned potential PET-MAD, which also gave the vibrations, and relaxed with its cell in r²SCAN (our DFT code). The gap with vibrations is from one snapshot, so its difference from the gap at rest is noisy. A gap is at Γ. It passes over one filled level for every 20 anions, and up to as many empty ones that are spread over fewer than ten atoms. The optical permittivity is from r²SCAN in VASP.", "check_against_measurements": {"summary": "This method failed its check, against 20 barriers for holes by photoemission on MoS₂ and WS₂ of one or more layers. A change of insulator was 1.31 eV off (root mean square), where 0.5 was allowed and predicting no change gives 1.28. The values were 1.0 eV off, and the worst, one each of TiO₂ and ZnO, 2.5 eV. Three changes of channel on silica were 0.95 eV off, against 0.57. Six conduction edges by internal photoemission were from 0.4 eV too low to 1.4 eV too high. These figures are from before hydrogen was tethered to the anions in the melt. The channel's gap, which the barrier for electrons subtracts, is unchecked, as are the density, the permittivity and the bonds.", "properties": {}}, "caveats": ["By our own rule, a cell is partly crystallised if its cations' strongest Bragg peak is over half a perfect crystal's. Glassy ones have 0.15 to 0.4 of it, and some lie between.", "The hybrid's gaps of these glasses can miss those of real films by about 2 eV either way. Silica's is 9.9 eV against a measured 8.9 (Afanas'ev and Stesmans, 2000)."], "quench_ps": 14.7, "partly_crystallised": false, "density_g_cm3": 6.168, "optical_permittivity_zz": 3.442, "gap_ev": {"r2scan": 4.409, "hse06": 5.404, "dielectric_dependent_pbe0": 6.524, "dielectric_dependent_pbe0_with_vibrations": 6.208}, "cations": {"Hf": {"anions_around": 6.105, "median_bond_angstrom": 2.098}, "Mg": {"anions_around": 4.75, "median_bond_angstrom": 2.04}}, "largest_force_left_ev_angstrom": 0.016, "structure_from_learned_potential": {"lattice_angstrom": [[11.147, 0.0, 0.0], [0.0, 11.147, 0.0], [0.0, 0.0, 11.147]], "sites_fractional": [["O", 0.6084, 0.9224, 0.7377], ["O", 0.3138, 0.7938, 0.8571], ["Mg", 0.2971, 0.621, 0.8038], ["Mg", 0.793, 0.8981, 0.7795], ["Hf", 0.7378, 0.1255, 0.5693], ["O", 0.4939, 0.3657, 0.0448], ["O", 0.2754, 0.4384, 0.1887], ["Mg", 0.3086, 0.1502, 0.7628], ["Hf", 0.2214, 0.5138, 0.0333], ["O", 0.9424, 0.5215, 0.6516], ["Hf", 0.9388, 0.4171, 0.0234], ["O", 0.9876, 0.286, 0.7259], ["O", 0.7143, 0.5863, 0.0626], ["Hf", 0.0462, 0.7189, 0.0462], ["Hf", 0.4691, 0.1972, 0.4625], ["Hf", 0.8373, 0.6234, 0.5453], ["Mg", 0.9396, 0.9565, 0.0823], ["O", 0.1635, 0.1129, 0.8655], ["Hf", 0.3203, 0.4138, 0.5934], ["O", 0.6387, 0.3972, 0.8204], ["O", 0.6556, 0.5671, 0.5477], ["O", 0.3059, 0.2285, 0.5464], ["Mg", 0.3472, 0.0722, 0.2578], ["Mg", 0.669, 0.4181, 0.1274], ["O", 0.8406, 0.4032, 0.1632], ["O", 0.4239, 0.7734, 0.6684], ["O", 0.6493, 0.2273, 0.4133], ["Hf", 0.6665, 0.41, 0.4503], ["O", 0.0404, 0.5462, 0.1197], ["O", 0.3569, 0.9994, 0.6845], ["O", 0.0611, 0.8349, 0.7442], ["O", 0.7793, 0.0136, 0.1318], ["Mg", 0.3053, 0.8271, 0.0489], ["O", 0.1867, 0.6577, 0.6766], ["O", 0.2243, 0.6818, 0.0904], ["Mg", 0.9108, 0.3471, 0.3079], ["Mg", 0.6943, 0.836, 0.394], ["O", 0.8049, 0.7053, 0.3769], ["O", 0.1164, 0.3514, 0.0048], ["O", 0.1154, 0.8919, 0.012], ["O", 0.2009, 0.1124, 0.3563], ["O", 0.4926, 0.3735, 0.523], ["Hf", 0.0236, 0.0949, 0.3267], ["Mg", 0.121, 0.2844, 0.8404], ["O", 0.0824, 0.3333, 0.2837], ["O", 0.7405, 0.1573, 0.768], ["O", 0.8638, 0.1794, 0.304], ["Mg", 0.0062, 0.8973, 0.5657], ["Mg", 0.199, 0.8336, 0.3346], ["Mg", 0.259, 0.0358, 0.5131], ["Mg", 0.179, 0.0599, 0.0327], ["O", 0.632, 0.8126, 0.2269], ["Mg", 0.4736, 0.8782, 0.3112], ["O", 0.8716, 0.0095, 0.6232], ["O", 0.023, 0.9236, 0.3762], ["O", 0.7755, 0.3052, 0.5926], ["O", 0.1576, 0.4353, 0.5104], ["Hf", 0.6286, 0.913, 0.0756], ["Hf", 0.8043, 0.3299, 0.7792], ["O", 0.648, 0.238, 0.1462], ["Hf", 0.5086, 0.807, 0.8366], ["O", 0.8494, 0.4589, 0.4341], ["O", 0.4219, 0.0207, 0.4279], ["Mg", 0.5752, 0.0957, 0.789], ["O", 0.5327, 0.0362, 0.1931], ["O", 0.1292, 0.0143, 0.6312], ["O", 0.8644, 0.27, 0.9458], ["O", 0.9239, 0.7134, 0.9164], ["O", 0.2359, 0.8398, 0.5072], ["Mg", 0.4978, 0.9356, 0.5843], ["O", 0.4526, 0.2079, 0.8658], ["Hf", 0.7039, 0.1155, 0.2649], ["Mg", 0.4416, 0.4001, 0.2285], ["Mg", 0.9697, 0.7558, 0.3425], ["Mg", 0.1746, 0.6451, 0.5036], ["O", 0.8932, 0.986, 0.9074], ["O", 0.8173, 0.7154, 0.7116], ["Hf", 0.4891, 0.6447, 0.5655], ["Mg", 0.0536, 0.9719, 0.8493], ["O", 0.3179, 0.8943, 0.2243], ["Hf", 0.4655, 0.3959, 0.8558], ["O", 0.5388, 0.7946, 0.4641], ["Hf", 0.2421, 0.8523, 0.6884], ["O", 0.58, 0.6484, 0.8231], ["O", 0.7106, 0.0059, 0.4211], ["O", 0.4173, 0.2415, 0.2976], ["Hf", 0.4973, 0.1806, 0.0565], ["Mg", 0.7861, 0.1157, 0.9507], ["O", 0.4709, 0.8624, 0.0075], ["Hf", 0.0123, 0.6582, 0.756], ["O", 0.1198, 0.5901, 0.892], ["O", 0.6967, 0.8177, 0.9354], ["Mg", 0.9801, 0.3752, 0.5648], ["O", 0.9257, 0.783, 0.1639], ["O", 0.6114, 0.0684, 0.9643], ["O", 0.3645, 0.5261, 0.9339], ["O", 0.0518, 0.0899, 0.1498], ["Mg", 0.1335, 0.508, 0.2799], ["O", 0.4199, 0.5191, 0.7057], ["O", 0.3137, 0.1506, 0.0976], ["O", 0.3502, 0.5755, 0.4859], ["Mg", 0.0061, 0.1339, 0.6407], ["Mg", 0.7606, 0.6851, 0.2009], ["Hf", 0.7447, 0.6397, 0.8959], ["O", 0.1255, 0.6721, 0.3365], ["O", 0.0138, 0.2115, 0.4842], ["O", 0.5997, 0.4561, 0.2916], ["Mg", 0.1883, 0.2737, 0.1574], ["O", 0.9872, 0.7243, 0.5329], ["O", 0.8622, 0.4911, 0.8757], ["O", 0.2813, 0.3381, 0.7621], ["O", 0.5632, 0.1149, 0.6071], ["Mg", 0.1704, 0.2753, 0.4287]]}, "structure_after_r2scan": {"lattice_angstrom": [[11.169, 0.016, -0.122], [0.016, 11.224, 0.089], [-0.122, 0.089, 11.015]], "sites_fractional": [["O", 0.6076, 0.9255, 0.7403], ["O", 0.3122, 0.7925, 0.8568], ["Mg", 0.292, 0.6208, 0.8055], ["Mg", 0.7884, 0.8957, 0.785], ["Hf", 0.7386, 0.1272, 0.5742], ["O", 0.4895, 0.3615, 0.0479], ["O", 0.278, 0.4397, 0.197], ["Mg", 0.305, 0.1513, 0.761], ["Hf", 0.2221, 0.5163, 0.0385], ["O", 0.9535, 0.5237, 0.6465], ["Hf", 0.9436, 0.4111, 0.0268], ["O", 0.9815, 0.287, 0.7318], ["O", 0.7012, 0.585, 0.0547], ["Hf", 0.0445, 0.7164, 0.0478], ["Hf", 0.4707, 0.1971, 0.4586], ["Hf", 0.839, 0.6221, 0.5433], ["Mg", 0.9357, 0.9491, 0.0893], ["O", 0.1537, 0.1128, 0.8576], ["Hf", 0.3295, 0.4175, 0.5851], ["O", 0.6345, 0.3976, 0.828], ["O", 0.6612, 0.5618, 0.5494], ["O", 0.3093, 0.2307, 0.5403], ["Mg", 0.3494, 0.0675, 0.2557], ["Mg", 0.6687, 0.4145, 0.119], ["O", 0.8399, 0.411, 0.162], ["O", 0.4206, 0.7822, 0.6678], ["O", 0.6519, 0.2275, 0.4137], ["Hf", 0.667, 0.4106, 0.4482], ["O", 0.0432, 0.5441, 0.1192], ["O", 0.3584, 0.0029, 0.6873], ["O", 0.0612, 0.8398, 0.7433], ["O", 0.7773, 0.0067, 0.1394], ["Mg", 0.3022, 0.8282, 0.0473], ["O", 0.1867, 0.6638, 0.6716], ["O", 0.2246, 0.6827, 0.0924], ["Mg", 0.9099, 0.3472, 0.3073], ["Mg", 0.6972, 0.8356, 0.3951], ["O", 0.8033, 0.7008, 0.3735], ["O", 0.1237, 0.3514, 0.0053], ["O", 0.1131, 0.8911, 0.0142], ["O", 0.2021, 0.1188, 0.3495], ["O", 0.4952, 0.3718, 0.5177], ["Hf", 0.024, 0.0992, 0.3225], ["Mg", 0.1235, 0.2894, 0.8392], ["O", 0.0792, 0.3282, 0.2766], ["O", 0.7359, 0.1565, 0.7736], ["O", 0.8633, 0.1809, 0.3035], ["Mg", 0.0016, 0.9045, 0.5639], ["Mg", 0.1924, 0.8386, 0.3293], ["Mg", 0.2623, 0.0384, 0.5077], ["Mg", 0.171, 0.0633, 0.0311], ["O", 0.6257, 0.8062, 0.2294], ["Mg", 0.4702, 0.8693, 0.3186], ["O", 0.8752, 0.0157, 0.6316], ["O", 0.0213, 0.9271, 0.3701], ["O", 0.7753, 0.3074, 0.5976], ["O", 0.178, 0.4466, 0.4825], ["Hf", 0.6262, 0.9091, 0.078], ["Hf", 0.7993, 0.3256, 0.7886], ["O", 0.6538, 0.2342, 0.14], ["Hf", 0.5067, 0.8101, 0.8356], ["O", 0.8493, 0.4558, 0.4329], ["O", 0.4232, 0.0209, 0.427], ["Mg", 0.5706, 0.0956, 0.7902], ["O", 0.5342, 0.034, 0.1952], ["O", 0.132, 0.0154, 0.6196], ["O", 0.8649, 0.2644, 0.9546], ["O", 0.9213, 0.7085, 0.914], ["O", 0.2407, 0.8426, 0.5017], ["Mg", 0.4987, 0.9375, 0.5845], ["O", 0.4494, 0.2061, 0.8672], ["Hf", 0.7044, 0.1137, 0.267], ["Mg", 0.446, 0.4012, 0.2261], ["Mg", 0.9676, 0.7564, 0.3443], ["Mg", 0.1995, 0.6525, 0.498], ["O", 0.8859, 0.9804, 0.9137], ["O", 0.8166, 0.7125, 0.7088], ["Hf", 0.5045, 0.6482, 0.5894], ["Mg", 0.0447, 0.9674, 0.8547], ["O", 0.3174, 0.8933, 0.2245], ["Hf", 0.4599, 0.3925, 0.8595], ["O", 0.5489, 0.7954, 0.4752], ["Hf", 0.2415, 0.8574, 0.686], ["O", 0.5855, 0.6581, 0.7904], ["O", 0.7143, 0.0049, 0.4264], ["O", 0.426, 0.2372, 0.2858], ["Hf", 0.496, 0.1768, 0.0602], ["Mg", 0.7834, 0.1121, 0.9605], ["O", 0.4676, 0.8655, 0.007], ["Hf", 0.0148, 0.6634, 0.7497], ["O", 0.1219, 0.5925, 0.8894], ["O", 0.6905, 0.8102, 0.9373], ["Mg", 0.956, 0.3689, 0.5685], ["O", 0.9237, 0.7779, 0.1628], ["O", 0.6086, 0.0652, 0.9671], ["O", 0.3638, 0.5248, 0.9376], ["O", 0.0434, 0.086, 0.1461], ["Mg", 0.1379, 0.5045, 0.2946], ["O", 0.4191, 0.5167, 0.7116], ["O", 0.3108, 0.1466, 0.0938], ["O", 0.3699, 0.5844, 0.4937], ["Mg", 0.0139, 0.1363, 0.6476], ["Mg", 0.7498, 0.6733, 0.2012], ["Hf", 0.7439, 0.6367, 0.889], ["O", 0.1244, 0.6753, 0.3365], ["O", 0.0137, 0.2175, 0.4879], ["O", 0.6046, 0.4567, 0.2855], ["Mg", 0.2007, 0.2757, 0.1628], ["O", 0.9781, 0.7351, 0.5349], ["O", 0.8598, 0.4854, 0.8798], ["O", 0.2806, 0.3372, 0.7559], ["O", 0.5638, 0.1165, 0.606], ["Mg", 0.1672, 0.278, 0.4302]]}, "run_times": ["r²SCAN and HSE06 on the channel in our DFT code, 2 runs (3 to 12 atoms): 8 to 30 s each on 16 vCPUs (AMD EPYC, Intel Xeon).", "melt, quench and vibrations of the glass with PET-MAD, 6 runs (113 atoms): 3,678 to 3,972 s each on 4 vCPUs (AMD EPYC).", "r²SCAN relaxation of the glass in our DFT code, 6 runs (113 atoms): 161 to 482 s each on 16 vCPUs (AMD EPYC, Intel Xeon).", "levels of the glass in our DFT code, once with HSE06 and twice with dielectric-dependent PBE0, 6 runs (113 atoms): 420 to 601 s each on 16 vCPUs (AMD EPYC).", "melt and quench of the film with PET-MAD, 16 runs (137 atoms): 1,039 to 3,076 s each on 4 vCPUs (AMD EPYC, Intel Xeon).", "relaxation of the sheet on the film with PET-MAD and D3, 16 runs (173 atoms): 224 to 671 s each on 4 vCPUs (AMD EPYC, Intel Xeon).", "r²SCAN+rVV10 relaxation of the stack in our DFT code, 16 runs (173 atoms): 75 to 170 s each on 16 vCPUs (AMD EPYC, Intel Xeon)."]}